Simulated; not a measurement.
{"formula": "BaAs", "space_group": "P-6m2", "property": "relaxed structure and formation energy", "method": {"name": "r²SCAN+rVV10", "program": "dft"}, "notes": ["A learned potential took the relaxation's first steps, and DFT finished it. No distortion of lower symmetry was looked for, except any that an order of spins or orbitals brings, so the crystal may be unstable against one.", "The hull is built from a list of measured and predicted phases of these elements, in the same method. Most of those were relaxed by a learned potential and then loosely by DFT, which in a few left the potential's cell as it was.", "A label such as Ba1 counts that element's sites, in the structure's order.", "The formation energy is relative to bcc Ba and grey As."], "caution": "Some of these results are doubtful; see the notes after them.", "structure": {"cell": {"a": 5.155, "c": 6.227}, "sites": [["Ba", "1a", 0, 0, 0], ["Ba", "1d", "1/3", "2/3", 0.5], ["As", "2i", "2/3", "1/3", 0.2093]], "relaxed_in": "r²SCAN+rVV10", "before_relaxation": {"source": "a calculated one from the Alexandria database", "space_group": "P-6m2", "cell": {"a": 5.214, "c": 6.27}, "sites": [["Ba", "1a", 0, 0, 0], ["Ba", "1d", "1/3", "2/3", 0.5], ["As", "2i", "2/3", "1/3", 0.2116]]}}, "values": {"formation_energy_eV_per_atom": -1.255, "energy_above_hull_meV_per_atom": 49, "cohesive_energy_eV_per_atom": 3.9, "band_gap_eV": 0.48, "gap_is_direct": false, "least_direct_gap_eV": 0.99, "density_g_per_cm3": 4.92, "volume_Å3_per_atom": 35.83, "magnetic_order": "none", "dimensions_of_bonding": 3, "is_polar": false, "nearest_neighbours_Å": {"As–As": 2.61, "Ba–As": 3.25}, "neighbours": {"Ba1": "6 As at 3.25 Å", "Ba2": "6 As at 3.48 Å [distorted BaAs₆ trigonal prism]", "As": "1 As at 2.61 Å and 6 Ba (3 at 3.25 and 3 at 3.48 Å)"}, "lowest_mixture_of_other_formulas": [{"formula": "Ba5As4", "space_group": "Cmce", "share_of_atoms": 0.562, "formation_energy_eV_per_atom": -1.375, "structure_is_by_analogy": true}, {"formula": "Ba3As4", "space_group": "Fdd2", "share_of_atoms": 0.438, "formation_energy_eV_per_atom": -1.213, "structure_is_by_analogy": true}], "energy_above_that_mixture_meV_per_atom": 49}, "notes_on_the_results": {"notes": ["With a gap as narrow as this crystal's, r²SCAN+rVV10 can put the wrong valley lowest, as it does in Ge.", "Through its 6 As, each Ba shares edges with 12 Ba, and corners with 6 Ba (Ba–As–Ba 172°).", "Another structure of this formula, one built by analogy with a form of SrAs, in space group P-62m, lies 48 meV per atom below the crystal. That structure has a formation energy of −1.303 eV per atom and 35.7 Å³ per atom, and is listed with 12 atoms in its primitive cell. On its own mesh of k-points, that structure's gap is 0.6 eV in r²SCAN+rVV10 (a full calculation, which looks between those k-points, may find it up to 1 eV narrower, or closed).", "No moments survive from a start with parallel spins.", "The band gap is indirect, from M to A. The least direct gap lies at M.", "In r²SCAN+rVV10, a gap as narrow as this crystal's is often half the real one, or less."], "on_the_method": {"known_error": "On compounds with a large volume per atom in our tests, it missed measured formation enthalpies by 0.06 eV per atom and volumes by 1.7% on average. Its competing phases and elements may have used any of our builds. Put on one zero, their energies agreed within 0.13 meV per atom in nine of ten, but about one magnetic run in fifty ended in another state."}}, "run_times": {"relaxation_and_ground_state": ["The learned potential PET-MAD, first guess at the structure, which DFT may not use (4 atoms): 14 s on 4 vCPUs (Intel Xeon).", "r²SCAN+rVV10 single point (4 atoms, 100 k-points, spin-polarised): 9 s on 4 vCPUs (Intel Xeon).", "r²SCAN+rVV10 relaxation, 2 runs (4 atoms): 10 s (294 k-points, 5 steps) and 13 s (180 k-points, 6 steps) on 4 vCPUs (Intel Xeon).", "r²SCAN+rVV10 single point with band energies, 3 runs (4 atoms, 180 k-points): from 9 s (bands at 10 k-points) to 14 s (bands at 35 k-points) on 4 vCPUs (Intel Xeon), summing to 37 s.", "Together these used 5.5 vCPU-minutes."]}}